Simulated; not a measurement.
{"formula": "Na2LiAlF6", "space_group": "P2_1/c", "property": "elastic stiffness", "method": {"name": "r²SCAN, from the stresses under strains of about 1% with the atoms relaxed, at 0 K", "program": "dft", "known_error": "In our tests of r²SCAN on semiconductors and insulators without moments, the bulk modulus was typically 6% from the measured one (167 crystals), and the shear modulus 4%, mostly too high (57)."}, "notes": ["The constants are the independent ones, in Voigt's notation, with x along a and y in the plane of a and b.", "The first three moduli are a polycrystal's, as Hill's means of Reuss's and Voigt's bounds, and they give the sound speeds and the Debye temperature. The hydrostatic bulk modulus is a single crystal's, in the limit of zero pressure. The minimum conductivity is Cahill's estimate of what vibrations alone would carry in the same solid fully disordered, at high temperature, and isn't the crystal's.", "An elastically stable crystal can still have unstable vibrations.", "The remaining notes are on the crystal's structure and ground state.", "The gap of a halide in r²SCAN is typically 25 to 35% too narrow, by our tests."], "caution": "The crystal's structure or ground state is in some doubt; see the notes after the results.", "structure": {"cell": {"a": 5.222, "b": 5.338, "c": 9.063, "beta": 125.05}, "sites": [["Na", "4e", 0.239, 0.0468, 0.7497], ["Li", "2a", 0, 0, 0], ["Al", "2d", 0.5, 0, 0.5], ["F", "4e", 0.1816, 0.1935, 0.4605], ["F", "4e", 0.2674, 0.7225, 0.457], ["F", "4e", 0.3432, 0.0217, 0.2636]], "relaxed_in": "r²SCAN", "starting_structure": "a measured one from the Crystallography Open Database"}, "values": {"bulk_modulus_GPa": 65.9, "shear_modulus_GPa": 36.6, "young_modulus_GPa": 92.7, "poisson_ratio": 0.27, "elastically_stable": true, "elastic_constants_GPa": {"C11": 114, "C12": 36.8, "C13": 45.1, "C22": 114, "C23": 47.5, "C33": 107, "C44": 49.1, "C55": 42.8, "C66": 27.4, "C15": 1.9, "C25": -0.5, "C35": 1.6, "C46": 0.7}, "density_g_per_cm3": 3.11, "hydrostatic_bulk_modulus_GPa": 65.9, "bulk_modulus_bounds_GPa": [65.9, 65.9], "shear_modulus_bounds_GPa": [35.7, 37.5], "universal_anisotropy_index": 0.25, "bulk_over_shear_modulus": 1.8, "young_moduli_along_x_y_z_GPa": [91.7, 89.4, 77.9], "linear_compressibilities_along_x_y_z_per_TPa": [5.2, 5.05, 4.94], "longitudinal_sound_speed_km_per_s": 6.07, "transverse_sound_speed_km_per_s": 3.43, "mean_sound_speed_km_per_s": 3.81, "debye_temperature_K": 521, "minimum_lattice_thermal_conductivity_W_per_m_K": 1.5}, "ground_state": {"method": "r²SCAN", "program": "dft", "energy_above_hull_meV_per_atom": 0, "magnetic_order": "none"}, "notes_on_the_results": {"notes": ["The remaining notes are on the crystal's structure and ground state.", "Learned potentials relaxed some other structures of this formula and put them higher, and DFT didn't calculate them, so one may still be lower."]}, "run_times": {"this_property": ["r²SCAN relaxation in a fixed cell for the elastic constants, 9 runs (20 atoms, 96 k-points): from 8 s (2 steps) to 20 s (4 steps) on 16 vCPUs (AMD EPYC), summing to 2.3 min."]}}